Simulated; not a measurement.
{"formula": "Ho5Rh3", "space_group": "P6_3/mcm", "property": "magnetic moments under pressure", "method": {"name": "r²SCAN, from cells of slightly less and more volume with the shape and atoms relaxed, at 0 K", "program": "our DFT code", "known_error": "In our tests of r²SCAN on three strongly magnetic metals, the net moment's fall with pressure was within 12% of the measured one in two of them, but three times too small in YFe₂, and in 29 crystals whose d ln m/d ln V was 1 or more, another meta-GGA found no magnetic order in half, and typically differed by a factor of two in the rest; none of those tests used our PAW files with 4f in the core."}, "notes": ["The remaining notes are on the crystal's structure and ground state.", "A real form can lie above another if it is made at high pressure or temperature. DFT can also misrank two forms, as r²SCAN puts rutile above anatase, and hcp Co above bcc.", "Ho is calculated as trivalent, with its 4f electrons held in the core, so their moment and levels are left out. Its PAW file is pslibrary's, regenerated with an added f projector that was set by agreement with VASP."], "caution": "Some of these results are doubtful; see the notes after them.", "values": {"log_moment_slope_with_log_volume": null, "hydrostatic_bulk_modulus_GPa": 82.7}, "structure": {"cell": {"a": 8.17, "c": 6.231}, "sites": [["Ho", "4d", "1/3", "2/3", 0], ["Ho", "6g", 0.2537, 0, 0.25], ["Rh", "6g", 0.6046, 0, 0.25]], "relaxed_in": "r²SCAN", "starting_structure": "a measured one from the Crystallography Open Database"}, "ground_state": {"method": "r²SCAN", "program": "our DFT code", "energy_above_hull_meV_per_atom": 35, "magnetic_order_without_4f_moments": "ferromagnetic", "kind_of_order_is_decided_in_this_method": false}, "notes_on_the_results": {"notes": ["With 2% less and more volume (steps of 0.02 in ln V), and the shape and atoms relaxed, in the same magnetic order, the pressure changes by +1.72 and −1.59 GPa, which is a bulk modulus of 82.7 GPa. Each 1% of volume changes a by 0.25% and c by 0.49%.", "The integral of the spin density's size, which is 0.09 μB per atom, changes by −3.21% when squeezed and by +0.13% when stretched. Those make no single slope, as where the spin state changes. The squeezed side alone gives a d ln m/d ln V of 1.61 and the stretched side 0.07, and neither counts as a result.", "Its elastic constants didn't settle whether the structure is mechanically stable, and these results are for it with its symmetry kept.", "The remaining notes are on the crystal's structure and ground state.", "The crystal lies 35 meV per atom above another structure of this formula, one built by analogy with a form of Ho₅Ir₃, in space group P4/ncc.", "The magnetic order is undecided, since the lowest states are too close to rank with confidence. DFT often gives a metal weak moments, outside its 4f shells, that the real one lacks, so this one's may not be real. In the real crystal, ordered 4f spins can induce such weak moments, and set their order."]}, "run_times": {"this_property": ["Our DFT code, r²SCAN relaxation in a fixed cell, 5 runs (16 atoms, 288 k-points, spin-polarised): from 49 s (1 step) to 1.7 min (3 steps) on 16 vCPUs (AMD EPYC), summing to 7.0 min."]}}